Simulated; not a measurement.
{"formula": "YSc2AlS6", "space_group": "R3", "property": "refractive index and optical absorption", "method": {"name": "r²SCAN by independent particles, moved to HSE06's gap, without excitons, local fields, phonons or spin–orbit coupling", "program": "dft", "known_error": "In our tests on 54 crystals with direct gaps over 1.2 eV, it missed the refractive index measured below the gap by 3% on average, while Abbe numbers were about a quarter too high, and absorption near the edge was often only half the measured."}, "notes": ["The onsets share the error of HSE06's gap. In our tests on 150 semiconductors to which it gave 1 to 4 eV, HSE06 missed the measured gap by 0.3 eV on average, and was up to about 1 eV too narrow in ionic ones.", "Coordinates of k are in the reciprocal axes of the conventional cell.", "The remaining notes are on the crystal's structure and ground state.", "The gap in r²SCAN is typically 20 to 30% too narrow, by our tests."], "values": {"refractive_index_at_long_wavelengths": 2.54, "electronic_permittivity": 6.44, "refractive_index_at_589_nm": 2.73, "refractive_index_at_589_nm_by_polarisation": {"across c": 2.73, "along c": 2.72}, "birefringence_at_long_wavelengths": 0.012, "birefringence_at_589_nm": 0.008, "abbe_number": 9.7, "onset_of_direct_absorption_at_1_per_μm_eV": 3.16, "onset_above_band_gap_eV": 0.41, "onset_of_direct_absorption_at_10_per_μm_eV": 3.33, "direct_absorption_at_589_nm_per_μm": 0, "efficiency_of_an_ideal_solar_cell_0.5_μm_thick_by_direct_absorption_percent": 2.6}, "structure": {"cell": {"a": 6.472, "c": 17.521}, "sites": [["Y", "3a", 0, 0, 0], ["Sc", "3a", 0, 0, 0.1977], ["Sc", "3a", 0, 0, 0.7024], ["Al", "3a", 0, 0, 0.5072], ["S", "9b", 0.0039, 0.3521, 0.7724], ["S", "9b", 0.0508, 0.6833, 0.2653]], "relaxed_in": "r²SCAN", "starting_structure": "a calculated one from the Alexandria database"}, "ground_state": {"method": "r²SCAN", "program": "dft", "energy_above_hull_meV_per_atom": 88, "magnetic_order": "none"}, "notes_on_the_results": {"notes": ["Every transition is moved up by 0.67 eV, which makes the least direct gap 3.16 eV, as in HSE06. The band gap in HSE06 is 2.75 eV, and without phonons nothing is absorbed between the two.", "The transition across r²SCAN's least direct gap, at the zone-boundary point k = (0, 0.5, 1), is weak: its Kane energy 2|p|²/m is 0.18 eV, as a mean over polarisations (0.06 across c and 0.42 along c). The first transition at that point whose mean Kane energy is 1 eV or more lies 1.39 eV higher.", "The polarisations' onsets lie close together: their spread, from where one reaches 1 per μm to where all do, is 0.01 eV.", "Up to 10 eV, the mean ε₂, smoothed by 0.1 eV, has peaks of 8.9 at 4.3 eV and 7.6 at 7.1 eV.", "Sunlight (AM1.5G) offers 3.5 mA/cm² above the band gap of 2.75 eV, of which a film 500 nm thick on a mirror, with no reflection at its front, absorbs 1.2 by direct transitions. With only the radiative loss of a perfect absorber with that gap, a film's efficiency would be 2.6%. With so indirect a gap a real film also absorbs with a phonon's help, as silicon does, and could be far more efficient."]}, "run_times": {"this_property": ["HSE06 single point with band energies (10 atoms, 50 k-points, bands at 3 k-points): 19 s on 16 vCPUs (AMD EPYC).", "r²SCAN single point with independent-particle optics (10 atoms, 98 k-points, 92 bands, k·p interpolation between the k-points): 34 s on 4 vCPUs (AMD EPYC).", "r²SCAN single point with independent-particle optics (10 atoms, 98 k-points, 1 k-point for the optics, 32 empty bands): 15 s on 4 vCPUs (AMD EPYC).", "Together these used 8.3 vCPU-minutes."]}}